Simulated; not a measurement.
{"formula": "AgZnF4", "space_group": "P2_1/c", "property": "refractive index and optical absorption", "method": {"name": "r²SCAN by independent particles, moved to HSE06's gap, without excitons, local fields, phonons or spin–orbit coupling", "program": "dft", "known_error": "We have no test on magnets, and in our tests on 54 other crystals with direct gaps over 1.2 eV, it missed the refractive index measured below the gap by 3% on average."}, "notes": ["The onsets share the error of HSE06's gap. We have no test on such magnets, and in our tests on 44 magnetic insulators of 3d metals HSE06 missed the measured gap by 0.7 eV on average.", "The remaining notes are on the crystal's structure and ground state.", "r²SCAN can choose the wrong magnetic order, or give one to a crystal that really has none."], "caution": "Some of these results are doubtful; see the notes after them.", "values": {"refractive_index_at_long_wavelengths": 1.77, "electronic_permittivity": 3.14, "refractive_index_at_589_nm": 1.9, "refractive_index_at_589_nm_by_polarisation": {"perpendicular to the ab plane": 1.72, "along a": 1.97, "along b": 1.98}, "birefringence_at_long_wavelengths": 0.185, "birefringence_at_589_nm": 0.259, "abbe_number": 4.9, "onset_of_direct_absorption_at_1_per_μm_eV": 2.78, "onset_above_band_gap_eV": 0.07, "onset_of_direct_absorption_at_10_per_μm_eV": 2.91, "direct_absorption_at_589_nm_per_μm": 0, "efficiency_of_an_ideal_solar_cell_0.5_μm_thick_by_direct_absorption_percent": 7.2}, "structure": {"cell": {"a": 5.667, "b": 4.917, "c": 5.791, "beta": 106.8}, "sites": [["Ag", "2a", 0, 0, 0], ["Zn", "2d", 0.5, 0, 0.5], ["F", "4e", 0.1707, 0.1686, 0.4062], ["F", "4e", 0.3639, 0.6986, 0.6757]], "relaxed_in": "r²SCAN", "starting_structure": "a calculated one, made by putting other elements into a structure from the Materials Project or the Crystallography Open Database and relaxing it with the learned potential PET-OMat"}, "ground_state": {"method": "r²SCAN", "program": "dft", "energy_above_hull_meV_per_atom": 29, "magnetic_order": "antiferromagnetic"}, "notes_on_the_results": {"notes": ["Every transition is moved up by 1.74 eV, which makes the least direct gap 2.78 eV, as in HSE06. The band gap in HSE06 is 2.71 eV, and without phonons nothing is absorbed between the two.", "The transition across r²SCAN's least direct gap is weak: its Kane energy 2|p|²/m is 0.02 eV, as a mean over polarisations. No transition at that point up to 3.0 eV higher has a mean Kane energy of 1 eV.", "Up to 10 eV, the mean ε₂, smoothed, has peaks of 3.0 at 3.0 eV, 2.3 at 3.8 eV, 1.9 at 5.6 eV and 0.61 at 6.7 eV.", "Sunlight (AM1.5G) offers 3.9 mA/cm² above the band gap of 2.71 eV, of which a film 500 nm thick on a mirror, with no reflection at its front, absorbs 3.3 by direct transitions. With only the radiative loss of a perfect absorber with that gap, a film's efficiency would be 7.2%. That is as uncertain as the absorption near the edge.", "The shift exceeds the gap that it corrects, so the strength of the absorption near the edge is uncertain. Where that absorption is strong, the index is uncertain too, even at long wavelengths. In a magnet one shift for all transitions is crude, and those within an ion's own shell, which colour many such crystals, are missing.", "The remaining notes are on the crystal's structure and ground state.", "Started from a learned potential's guess instead, DFT relaxes the crystal into another form, with space group P2_1/c and 12.16 Å³ per atom, which is 3 meV per atom lower.", "Without a U, the gap in r²SCAN of a compound with moments on an open d shell can be several times too narrow."]}, "run_times": {"this_property": ["HSE06 single point with band energies (24 atoms, 45 k-points, bands at 13 k-points, spin-polarised): 3.3 min on 16 vCPUs (AMD EPYC).", "r²SCAN single point with independent-particle optics, 2 runs (24 atoms, 128 k-points, spin-polarised): 54 s (1 k-point for the optics, 31 empty bands) and 15 min (69 empty bands) on 16 vCPUs (AMD EPYC).", "Together these used 5.1 vCPU-hours."]}}